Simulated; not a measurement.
{"film": "amorphous In–Ga–Zn oxide (In:Ga:Zn = 4:2:3)", "defect": "one H in an oxygen vacancy", "method": "Plane-wave PAW DFT in VASP 6.6.1, with the potentials In_d, Ga_d_GW, Zn, O and H, at 450 eV, in a periodic amorphous cell of about 72 metal atoms, made self-consistent at the one k-point (¼, ¼, ¼). Each run begins with a rough one in PBEsol, which in a charged cell gives a BRMIX warning, as it starts from neutral atoms. Every run is a single point at a structure that r²SCAN relaxed in our DFT code, in a cell that a learned potential had quenched. A defect's structure is a minimum from a search about one site. It needn't be the lowest there, nor its charge the stable one. The cell has one defect for about 100 O, and a uniform background cancels any charge. Its O are matched to the perfect film's by the least movement, which also names any vacant site, and a distance from the defect is from the nearest of that site and its H. r²SCAN and LAK are meta-GGAs, and HSE06 is a screened hybrid. A shift is a core electron's binding energy, as XPS sees it, less its element's mean in the perfect cell. An initial-state shift has no hole, and is that of the depth of r²SCAN's 1s level, for the metals too. A shift with the hole comes from the cost in total energy of taking an electron from one atom's O 1s, In 3d, Ga 2p or Zn 2p shell and out of the cell, while the valence electrons relax, without spin, and the atoms and the other core electrons are held. That cost less the 1s level's depth is set against its mean over eight O, or two atoms of that metal, drawn at random from the perfect cell, and the difference is added to the initial-state shift. A defect's cell is aligned with the perfect one on the levels of the half of the atoms that lie furthest from the defect. The atoms described are any hydroxyl's O, the nearest metal to any H on metal and, where electrons are trapped, the nearby metal or pair of metals whose spheres gain most s electrons in r²SCAN. Beside an H, those must also match the metals that hold the electrons in our DFT code. If that leaves no O or no metal, the most changed one is added, which is that within 4 Å whose 1s level the defect moves most, up or down. In, Ga and Zn count as bonded to O within 2.65, 2.35 and 2.5 Å, and to H within 2.45, 2.2 and 2.25, and H to O within 1.3.", "film's_making": "The film is modelled by 6 cubic, periodic and stoichiometric cells of 168 atoms, with no surface and no hydrogen of their own. A learned potential cooled each from a melt, at 10 K/ps from 1,900 to 700 K, at no pressure. 2 more of this film's cells were dropped for beginning to crystallise. r²SCAN relaxed the cells to zero pressure, though a cube keeps a shear stress of about 1 GPa, and aged them: it put a vacancy (neutral, and +2) or a proton at each O, or a hydride beside each metal atom, relaxed, undid that and relaxed again, and kept any form that was over 0.04 eV lower with no O–O or metal–metal bond. A wider search can still find lower ones. A sputtered or ALD film isn't made so, and its structure may differ.", "known_errors": "An initial-state shift can have the wrong sign beside a defect: in our first 450 or so defects, r²SCAN's hole added 0.4 to 1.0 eV at a hydroxyl, and took 0.3 to 1.0 eV from a metal with trapped electrons, 0.2 ± 0.1 from a hydride's metal and 0.1 ± 0.2 from an O beside a vacancy. Beside a charged defect that was alone, with no free carriers, the shifts would be roughly 0.2 eV higher for each positive charge and lower for each negative one, which can be 100% of them, and that isn't added. The few drawn atoms leave the zero of the shifts with a hole unsure by about 0.04 eV, or 8% of a shift of 0.5 eV. In five defects' cells, a cutoff of 600 eV or four k-points moved r²SCAN's shifts by at most 0.01 eV, or 2% of their mean size. Between gases, such shifts were within about 5% of those of PySCF with all electrons, though each metal had only two or three gases. No larger cell was tried, and no second code has repeated a film.", "lab_check": "Against hydroxyls' measured O 1s shifts in eight crystalline hydroxides and oxyhydroxides, r²SCAN's were 14% (0.16 eV) off on average, mostly too small, which passes our bar of 25%. LAK's and HSE06's were 12% off. In amorphous InGaZnO₄, ZnGa₂O₄ and ZnAl₂O₄, seven separations of O 1s from a metal's line, less the same in that metal's own oxide, were 92% (0.23 eV) off in r²SCAN, which misses that bar, though the sources themselves scatter by 0.1 to 0.3 eV. The shifts of metal–metal bonds in GaSe and InSe had the right sign and were 33% too small, but are too few for a test. No shift at a vacancy or a hydride was checked.", "series": "XPS shifts: single H atoms in oxygen vacancies in amorphous In–Ga–Zn oxide (In:Ga:Zn = 4:2:3)", "cell": {"name": "cell 3, site 149", "atoms_with_no_defect": "In32 Ga16 Zn24 O96", "side_Å": 13.0, "film's_density_g/cm³": 6.04}, "charge": "−1", "hydrogen_is": "H on metal", "metals_about_the_vacant_site_in_the_perfect_film": "InGaZn2", "atoms_within_4_Å_of_the_defect_or_described_below,_by_their_numbers_in_this_cell,_xyz_in_Å": "the vacant site: 0.19 -3.33 -0.68; H 167: 0.00 0.00 0.00; In 30: -0.99 -3.56 -1.41; Ga 44: -1.51 -0.47 0.00; In 8: 1.88 -4.63 -0.50; In 14: -0.07 -3.06 1.43; Zn 60: 1.10 -0.21 2.04; O 96: 1.60 -1.73 0.92; Zn 55: 0.25 0.54 -2.48; O 77: -2.38 1.17 0.20; O 103: -0.07 1.34 2.31; In 21: -0.64 2.58 0.57; O 121: -1.74 -1.52 -1.48; O 135: 2.79 -3.05 -1.66; O 158: 0.49 2.29 -1.56; O 165: 2.12 0.04 -1.94; Zn 69: 2.42 -1.39 -0.76; O 126: -0.45 -3.56 -3.54; O 164: -2.05 -1.66 1.37; O 111: 0.62 -6.22 -0.01; O 108: 1.68 -4.28 1.76; O 120: -2.96 -3.81 -0.47; O 150: -1.51 -5.64 -2.24; O 148: -1.81 1.18 -2.60; O 127: 1.96 -5.57 -2.53; O 83: 0.17 -1.59 3.19; O 92: 2.87 0.76 2.09; Zn 70: -1.00 6.23 -0.74; O 105: 1.34 3.35 1.01; O 160: -0.89 -4.39 2.76; In 3: 2.42 2.77 -0.87; In 12: 0.05 -5.59 -3.77; O 75: 3.86 -4.47 0.36", "about_this_form": ["A wider search in r²SCAN has since found a lower form at this site and charge.", "The perfect film here is a lower form of the cell, to which the search for this defect led, though the drawn atoms are the first form's.", "Its H is bonded as at charge +1, and metals nearby trap the two further electrons. Except in Ga-rich films with no In, such forms nearly always lie over their site's form at +1 in HSE06, even with the Fermi level at the conduction edge."], "atoms": [{"line": "O 1s of atom 96", "is": "the most changed O within 4 Å", "neighbours_(and_how_many_O_each_metal_has)": "Zn at 1.90 Å (4 O), Zn at 1.95 Å (4 O), In at 2.20 Å (5 O), In at 2.32 Å (6 O)", "from_the_defect_Å": 2.52, "in_the_perfect_film": "Ga at 1.88 Å (4 O), Zn at 1.97 Å (4 O), Zn at 2.04 Å (4 O), In at 2.41 Å (6 O)", "moved_from_there_Å": 1.6, "initial-state_shift_in_r²SCAN_eV": -0.28, "of_which_the_change_from_the_perfect_film_eV": -0.61, "shift_with_the_hole_eV": {"r²SCAN": -0.63, "LAK": -0.7, "HSE06": -0.69}}, {"line": "Ga 2p of atom 44", "is": "the nearest metal to an H on metal", "neighbours": "O at 1.82, 1.87 and 1.89 Å; H at 1.58 Å; nearest metal Zn at 3.20 Å", "from_the_defect_Å": 1.58, "in_the_perfect_film": "O at 1.82, 1.86, 1.88 and 1.90 Å; nearest metal In at 3.02 Å", "moved_from_there_Å": 0.12, "initial-state_shift_in_r²SCAN_eV": 0.46, "of_which_the_change_from_the_perfect_film_eV": -0.07, "shift_with_the_hole_eV": {"r²SCAN": 0.21, "LAK": 0.22, "HSE06": 0.22}}, {"line": "In 3d of atom 30", "is": "a metal with a share of the trapped electrons", "neighbours": "O at 2.18, 2.19, 2.20 and 2.30 Å; nearest metal In at 3.03 Å", "from_the_defect_Å": 1.41, "in_the_perfect_film": "O at 2.11, 2.12, 2.12, 2.17, 2.20 and 2.47 Å; nearest metal Ga at 3.03 Å", "moved_from_there_Å": 0.73, "s_electrons_gained_in_r²SCAN": 0.14, "initial-state_shift_in_r²SCAN_eV": 0.22, "of_which_the_change_from_the_perfect_film_eV": 0.41, "shift_with_the_hole_eV": {"r²SCAN": -0.42, "LAK": -0.41, "HSE06": -0.43}}, {"line": "In 3d of atom 14", "is": "a metal with a share of the trapped electrons", "neighbours": "O at 2.05, 2.16, 2.20, 2.31 and 2.42 Å; nearest metal Zn at 2.98 Å", "from_the_defect_Å": 2.14, "in_the_perfect_film": "O at 2.04, 2.10, 2.15, 2.24, 2.27 and 2.41 Å; nearest metal Zn at 2.98 Å", "moved_from_there_Å": 0.2, "s_electrons_gained_in_r²SCAN": 0.06, "initial-state_shift_in_r²SCAN_eV": 0.03, "of_which_the_change_from_the_perfect_film_eV": 0.09, "shift_with_the_hole_eV": {"r²SCAN": -0.49, "LAK": -0.52, "HSE06": -0.52}}], "other_atoms_within_4_Å": {"columns": "the atom (and its neighbours), its distance from the defect in Å, its initial-state shift in r²SCAN, and the change in that from the perfect film, in eV", "rows": ["In 8 (5 O, was 6 O) 2.13 0.33 0.40", "Zn 60 (4 O) 2.33 0.03 0.13", "Zn 55 (4 O) 2.55 0.45 0.06", "O 77 (In2GaZn) 2.66 0.68 -0.26", "O 103 (In3Zn) 2.67 -0.26 0.09", "In 21 (6 O) 2.72 0.78 0.09", "O 121 (In2Ga) 2.74 -0.18 -0.17", "O 135 (In3Zn) 2.79 -0.26 -0.17", "O 158 (In2GaZn) 2.82 0.63 0.06", "O 165 (InZn2) 2.88 0.06 -0.02", "Zn 69 (4 O) 2.89 0.11 -0.24", "O 126 (In3) 2.94 -0.39 -0.09", "O 164 (InGa2Zn) 2.97 0.89 -0.08", "O 111 (In2Zn) 2.99 -0.33 -0.04", "O 108 (In3Zn) 3.01 -0.61 -0.46", "O 120 (In2Ga2) 3.20 -0.38 0.04", "O 150 (In3Zn) 3.27 0.06 -0.26", "O 148 (In2Zn2) 3.38 -0.46 -0.11", "O 127 (In3Ga) 3.40 0.27 -0.13", "O 83 (In2Zn2) 3.57 0.03 -0.23", "O 92 (In3Zn) 3.63 -0.14 -0.15", "Zn 70 (4 O) 3.64 0.14 -0.13", "O 105 (In4) 3.74 0.48 -0.12", "O 160 (In2Zn) 3.75 -1.08 -0.12", "In 3 (5 O) 3.78 0.01 -0.08", "In 12 (6 O) 3.83 -0.18 -0.04", "O 75 (In4) 3.97 -0.16 -0.15"]}, "initial-state_shifts_in_r²SCAN_of_the_cell's_95_O": {"mean_change_from_the_perfect_film_of_the_20_within_4_Å_eV": -0.15, "greatest_eV": {"here": 0.89, "at_the_same_sites_in_the_perfect_film": 0.97}, "number_over_+0.8_eV": {"here": 1, "at_the_same_sites_in_the_perfect_film": 4}}, "rough_addition_to_the_shifts_beside_the_defect_if_it_were_alone,_with_no_background_or_free_carriers,_as_a_point_charge_in_the_film's_calculated_static_permittivity_eV": -0.2, "mean_seconds_for_one_hole_on_16_vCPUs,_with_the_last_two_starting_from_r²SCAN's_orbitals": {"the start in PBEsol": 249, "r²SCAN": 392, "LAK": 524, "HSE06": 2406}, "run_times": ["r²SCAN ground state, with core levels and field gradients, in VASP, 2 runs (168 atoms): 633 to 699 s each on 16 vCPUs (AMD EPYC).", "single points with a core hole in r²SCAN, then LAK, then HSE06, in VASP, 4 runs (168 atoms): 3,031 to 4,052 s each on 16 vCPUs (AMD EPYC, Intel Xeon).", "LAK ground state, with core levels and field gradients, in VASP (168 atoms): 709 s on 16 vCPUs (Intel Xeon).", "HSE06 ground state, with core levels and field gradients, in VASP (168 atoms): 3,328 s on 16 vCPUs (Intel Xeon)."]}